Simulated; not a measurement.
{"formula": "MoRh3Zn2", "space_group": "P4/mmm", "property": "electric field gradients and quadrupole couplings", "method": {"name": "r²SCAN", "program": "dft", "known_error": "In our tests on 74 crystals, 83 quadrupole couplings of various elements lay typically 10% from the measured ones, and within 25% four times in five, though small ones can be far off."}, "notes": ["The gradients are for atoms at rest. Vzz is the tensor's principal value of largest size. A coupling is the size of eQVzz/h, for the isotope's tabulated quadrupole moment Q (Stone, IAEA, INDC(NDS)-0833, 2021). A site's number counts its element's sites in the structure's order."], "caution": "Some of these results are doubtful; see the notes after them.", "values": {"sites": {"Mo": {"Vzz_1e21_V_per_m2": 1.41, "asymmetry": 0.0, "isotope": "95Mo", "quadrupole_coupling_size_MHz": 0.748, "highest_NQR_line_MHz": 0.224}, "Rh1": {"Vzz_1e21_V_per_m2": 3.94, "asymmetry": 0.0}, "Rh2": {"Vzz_1e21_V_per_m2": 4.23, "asymmetry": 0.0}, "Zn": {"Vzz_1e21_V_per_m2": -0.4, "asymmetry": 0.0, "Vzz_axis": "along c", "isotope": "67Zn", "quadrupole_coupling_size_MHz": 1.19, "highest_NQR_line_MHz": 0.356}}}, "structure": {"cell": {"a": 2.851, "c": 10.125}, "sites": [["Mo", "1a", 0, 0, 0], ["Rh", "1d", 0.5, 0.5, 0.5], ["Rh", "2h", 0.5, 0.5, 0.1767], ["Zn", "2g", 0, 0, 0.3422]], "relaxed_in": "r²SCAN", "starting_structure": "a calculated one from the Alexandria database"}, "ground_state": {"method": "r²SCAN", "program": "dft", "energy_above_hull_meV_per_atom": 25, "magnetic_order": "none"}, "notes_on_the_results": {"notes": ["At Mo, Rh1 and Rh2, a coarser mesh of k-points may change the gradient by up to a quarter, or by 0.04 × 10²¹ V/m² where it is small."]}, "run_times": {"this_property": ["r²SCAN single point with electric field gradients (6 atoms, 4,800 k-points): 13 s on 16 vCPUs (AMD EPYC).", "r²SCAN single point with electric field gradients (6 atoms, 2,312 k-points): 20 s on 4 vCPUs (AMD EPYC).", "Together these used 4.8 vCPU-minutes."]}}